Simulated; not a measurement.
{"formula": "K2LiCuCl6", "space_group": "P2_1/c", "property": "Bader charges", "method": {"name": "r²SCAN+rVV10, with Bader's analysis of the density", "program": "our DFT code", "known_error": "In our tests on over 100 crystals, our DFT code's and VASP's mean charges of an element differed by 0.01 e in the median, and by about 0.3 e at most, in perchlorates, where our DFT code's match a calculation with all the electrons."}, "notes": ["Sites are numbered by element in the order of the structure's list, and are given only where an element's atoms differ by 0.05 e or more.", "A Bader charge is not an oxidation state: in a salt it's usually smaller, and in an alloy it also counts how the atoms share the space.", "Our own script averages the atoms' charges, and gives any maximum of the density on a bond between two like atoms of a non-metal or metalloid to those atoms."], "caution": "The crystal's structure or ground state is in some doubt; see the notes after the results.", "values": {"mean_charges_e": {"K": 0.87, "Li": 0.91, "Cu": 1.05, "Cl": -0.62}, "charges_of_unlike_sites_e": {"Cl1": -0.78, "Cl2": -0.53, "Cl3": -0.54}, "mean_basin_volumes_Å3": {"K": 20.8, "Li": 3.7, "Cu": 10.0, "Cl": 29.8}}, "structure": {"cell": {"a": 7.349, "b": 6.726, "c": 11.483, "beta": 124.32}, "sites": [["K", "4e", 0.2332, 0.0296, 0.7362], ["Li", "2a", 0, 0, 0], ["Cu", "2d", 0.5, 0, 0.5], ["Cl", "4e", 0.1645, 0.25, 0.9629], ["Cl", "4e", 0.2983, 0.7593, 0.9787], ["Cl", "4e", 0.3452, 0.0007, 0.2713]], "relaxed_in": "r²SCAN+rVV10", "starting_structure": "a calculated one from the Alexandria database"}, "ground_state": {"method": "r²SCAN+rVV10", "program": "our DFT code", "energy_above_hull_meV_per_atom": 47, "magnetic_order": "none"}, "notes_on_the_results": {"notes": ["The remaining notes are on the crystal's structure and ground state.", "At its size, the gap in r²SCAN+rVV10 is typically 20 to 40% too narrow, by our tests, and can be under half the real one."]}, "run_times": {"this_property": ["Our DFT code, r²SCAN+rVV10 single point with Bader charges (20 atoms, 80 k-points): 18 s on 16 vCPUs (Intel Xeon)."]}}